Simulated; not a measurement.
{"formula": "Li2Mg2P3O9N", "space_group": "P2_13", "property": "point defect", "of": {"defect": "interstitial H"}, "method": {"name": "HSE06 supercell at one k-point, with the atoms held where r²SCAN left them after a search in PBEsol, and corrected for its size", "program": "VASP 6.6.1, with our DFT code for the band gap and the permittivities, and pydefect 0.10.1 for the correction", "known_error": "Hydrogen's levels were 0.09 eV from measured ones on average in eight semiconductors, though in wide gaps it came out deep where a shallow state is also seen."}, "notes": ["Only its likeliest places were calculated, so a lower one may have been missed. Only the nearest neighbours are listed, so longer bonds may be left out.", "The remaining notes are on the crystal's structure and ground state.", "The gap in r²SCAN is typically 20 to 30% too narrow, by our tests."], "caution": "Some of these results are doubtful; see the notes after them.", "values": {"host_band_gap_eV": 7.46, "stable_charges": [1, -1], "transition_levels": [{"charges": "+1/-1", "above_valence_band_eV": 4.29, "below_conduction_band_eV": 3.17}]}, "structure": {"cell": {"a": 9.107}, "sites": [["Li", "4a", 0.0583, 0.0583, 0.0583], ["Li", "4a", 0.8345, 0.8345, 0.8345], ["Mg", "4a", 0.4018, 0.4018, 0.4018], ["Mg", "4a", 0.5806, 0.5806, 0.5806], ["P", "12b", 0.092, 0.2665, 0.347], ["O", "12b", -0.005, 0.6342, 0.1019], ["O", "12b", 0.0094, 0.8861, 0.2099], ["O", "12b", 0.0389, 0.7999, 0.8233], ["N", "4a", 0.2025, 0.2025, 0.2025]], "relaxed_in": "r²SCAN", "starting_structure": "a calculated one from the Open Quantum Materials Database"}, "ground_state": {"method": "r²SCAN", "program": "our DFT code", "energy_above_hull_meV_per_atom": 1, "magnetic_order": "none"}, "notes_on_the_results": {"notes": ["Charges from +3 to −1 were calculated, in a supercell of 68 atoms whose images lie 9.1 Å apart. There, at one mean-value k-point, away from Γ, VASP relaxed 19 defect structures with PBEsol, and then, with r²SCAN, the best at each charge that the defect held. A relaxation stops, often at its first step in the second functional, once it is predicted to gain under 4 meV more in the first or 8 meV in the second, and that gain is counted. One that runs out of steps may have up to 50 meV left. The size correction (after Kumagai and Oba) uses a static permittivity of 6.3.", "VASP then ran HSE06 on four of the defect's structures and on the perfect cell, with the atoms held. Those are the states that were stable in r²SCAN or might become so, and the hybrid hasn't tested any other charge. The valence-band top is the perfect cell's highest level, moved by r²SCAN's step from its k-point to the true top, and the gap of 7.5 eV is HSE06's by our DFT code.", "As the Fermi level rises through the gap, the defect's charge goes from +1 to −1. (+1/−1) lies 4.29 eV above the valence-band top and 3.17 eV below the conduction-band bottom. It takes more than one electron at once (negative U), and there the charge 0 lies 1.68 eV higher.", "Counting from the valence-band top, the study from r²SCAN's energies, in the same gap, has (+1/−1) at 4.23 eV.", "At a charge of +1, it has 1 O at 1.00 Å, and one Li atom has moved 1.2 Å away from it. At a charge of −1, it has 1 P at 1.37 Å, and one P atom has moved 0.8 Å towards it.", "HSE06 often makes so wide a gap too narrow, by a few tenths of an eV or, in the widest, by over 2 eV, so levels may lie further from one edge or both than is given, and one just inside the true gap may be missed."]}, "run_times": {"this_property": ["Our DFT code, r²SCAN single point (68 atoms, 3×3×3 k-mesh): 12 s on 16 vCPUs (Intel Xeon).", "Our DFT code, HSE06 single point with band energies (68 atoms, 2×2×2 k-mesh, bands at 1 k-point): 4.1 min on 16 vCPUs (Intel Xeon).", "Our DFT code, r²SCAN single point with band energies (68 atoms, 32 k-points, bands at 4 k-points): 18 s on 16 vCPUs (Intel Xeon).", "Our DFT code, r²SCAN DFPT Γ-point phonons, permittivity and Born charges with their ground state (68 atoms, 3×3×3 k-mesh, further k-points of its own for the field's response): 9.4 min on 16 vCPUs (Intel Xeon).", "pydefect, finite-size charge corrections, 29 runs: 2 to 5 s each on 4 vCPUs, summing to 69 s.", "Its runs, timed or not, include those on the perfect crystal, and the semilocal search for the defect's structures."]}}